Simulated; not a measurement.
{"subject": "Diffusion of one S adatom on bare GaAs(110)", "series": ["Adatoms on bare GaAs(110), in which the adatom changes", "S adatoms on bare faces of compounds and semiconductors, in which the substrate changes"], "substrate": "The cell has Ga₃₀As₃₀ and one adatom, in 11.98 × 11.30 Å at 90°, and is 24.0 Å high. The slab was cut from the bulk crystal, with 5 atomic layers and a bare, relaxed back. The lowest 2 are held. Its lattice constants are r²SCAN+rVV10's. The clean slab was relaxed in each semilocal method, also from one random shake, which found nothing lower by over 0.02 eV.", "method": {"r²SCAN+rVV10": "Plane-wave PAW in our DFT code, with a cutoff of 450 eV (the middle of a smooth one), 2 × 2 k-points shifted off Γ, Gaussian smearing of 0.01 eV extrapolated to zero, and a dipole correction. Spin is collinear, with a free moment. Each site and saddle is converged to 0.03 eV/Å on DFT's own forces, and each saddle's DFT curvature along its path is negative or nearly zero, unless a doubt says otherwise. Forces had an SCF tolerance of 1e-6 eV an atom, which is looser than the default. Each energy had the default, and the program's search for lower electronic states.", "rev-vdW-DF2": "Converged in the same way in the same cell, with a cutoff of 420 eV. Its points began at r²SCAN+rVV10's, and it had no search of its own for other sites or paths.", "PBEsol": "Converged in the same way in the same cell, with a cutoff of 420 eV. Its points began at r²SCAN+rVV10's, and it had no search of its own for other sites or paths.", "HSE06+D3(BJ)": "Single points on r²SCAN+rVV10's structures, at 420 eV, with the search for lower electronic states. D3 has its published weights, under which its coefficients can jump along a path, so the barriers are HSE06's without it. Only each route's highest saddle was repeated.", "search": "The learned potential PET-MAD-S v1.6.0, corrected to this case's 48 r²SCAN+rVV10 points, proposed the structures. From 16 unlike places it found 5 sites and traced 13 paths between sites. Exchange with the surface's atoms isn't covered. Every energy here is DFT's, but which sites a saddle joins, and the stability of each point in other directions, rest on that corrected potential. One more round let routes stop at minima beneath the surface that lie above the lowest site, and gave no clearly lower route on the corrected potential.", "left_out": "The energies have no zero-point or thermal part, and no spin–orbit coupling. The cell is neutral, and the surface has no defects but those named."}, "known_errors": ["Against 87 measured barriers on flat faces, mostly of metals, r²SCAN+rVV10's median error is 26% (0.08 eV), more often too high than too low, which misses our mark of 20%. Between cases that share an adatom or a substrate and differ by over 0.1 eV, it has the right order in 169 of 186 pairs, with a mean error of 47% of the mean difference. The measurements have errors too, and those of different laboratories sometimes differ severalfold. Only 9 of them aren't on metals (Ge(001), Si(001), TiO2(110), graphene), and there the median error is 31% (0.09 eV), or 26% in PBEsol.", "Against 26 measured adsorption energies of metal atoms, nearly all on metals, r²SCAN+rVV10's median error is 26% (0.53 eV; always guessing the measured median gives 15%), and it binds too strongly in 21. That misses our mark of 10%.", "A harder search from other starts, begun on another potential, was made for 19 random cases of this sort (4 slower ones, on the less symmetric faces above all, had not ended, and may do worse). It changed 1 of 18 barriers by over 0.03 eV (+0.12 eV), and 3 more had a value in only one of the searches. Rearranged structures are only met by chance, and it met one over 0.1 eV below the usual search's lowest in 4 of those cases. In one its lowest site was 0.1 eV (3%) lower.", "Thicker or wider slabs of this sort weren't tried with an adatom."], "meanings": "An adsorption energy is from the clean slab and the free atom, and is negative where the atom binds. A barrier for hopping is the highest saddle on the lowest route that was found from the adatom's lowest site to a copy of it, less that site's energy. A structure counts as rearranged, and not as a site, if an atom of the slab has left its place, or if the adatom lies over 2 Å below where it would touch the slab from above (by covalent radii).", "energies_eV": {"barrier for hopping, in the easiest direction": {"r²SCAN+rVV10": 1.003, "rev-vdW-DF2": 1.005, "PBEsol": 0.932, "HSE06": 0.988}, "adsorption energy": {"r²SCAN+rVV10": -3.207, "rev-vdW-DF2": -3.265, "PBEsol": -3.522, "HSE06+D3(BJ)": -3.246}}, "not_found": ["r²SCAN+rVV10 has no barrier for hopping in any other direction, as it didn't converge on a saddle at the top of the path."], "agreement_between_methods": ["The barrier for hopping spans 0.073 eV among these 4 methods, or 7% of their mean size.", "The adsorption energy spans 0.315 eV among these 4 methods, or 10% of their mean size.", "They agree on the sign of each energy that more than one of them gives."], "second_code": "r²SCAN+rVV10 single points in VASP, on our DFT code's structures in that functional, at 600 eV and with its own PAW datasets, put the barrier for hopping in the easiest direction at 0.997 eV. That is -0.006 eV (-1%) from our DFT code's, and VASP's largest force on a free atom is 0.06 eV/Å.", "rates_per_second": {"about": "At 25, 100, 250 and 400 °C, for crossing one copy of that saddle from the site that its barrier counts from, by transition-state theory with no tunnelling or recrossing. Every method takes r²SCAN+rVV10's prefactors, which treat the adatom alone, on a held slab, as a quantum harmonic oscillator. The prefactors haven't been checked against measurements, and an error of 0.1 eV in a barrier changes a rate 49-fold at 25 °C and 5.6-fold at 400 °C.", "hopping, in the easiest direction": {"prefactor": "9.7e12, 9.5e12, 9.3e12, 9.3e12 (from vibrations of 2.8, 8.6 and 9.7 THz at the site, and 2.4 and 10.6 THz across the saddle)", "r²SCAN+rVV10": "1.1e-4, 2.7e-1, 2.0e3, 2.9e5", "rev-vdW-DF2": "1.0e-4, 2.5e-1, 1.9e3, 2.8e5", "PBEsol": "1.7e-3, 2.5e0, 9.8e3, 9.7e5", "HSE06": "1.9e-4, 4.3e-1, 2.8e3, 3.7e5", "fastest_over_slowest": "17, 9.7, 5, 3.5"}}, "routes_in_r²SCAN+rVV10": {"barrier for hopping, in the easiest direction": "The route runs across the [1-10] chains. On the corrected potential the route has 3 moves, of 0.8, 3.0 and 2.0 Å, and advances by (0.0, 5.6) Å."}, "sites_and_saddles_in_r²SCAN+rVV10": {"lowest site": {"nearest_neighbours_A": "1 Ga at 2.21, 1 As at 2.30", "height_over_the_clean_slab's_outermost_atom_A": 0.93, "most_displaced_atom_of_the_slab": "As, by 0.50 Å", "adatom's_Bader_charge_e": -0.73, "adatom's_Hirshfeld_moment_muB": 0.0, "highest_filled_and_lowest_empty_level_at_the_sampled_k_points_from_the_vacuum_eV": {"r²SCAN+rVV10": [-5.67, -4.0], "HSE06+D3(BJ)": [-5.87, -3.83]}, "atoms_around_the_adatom_A": "S 0.00 0.00 0.00; Ga -1.70 0.18 -1.39; As 0.86 1.98 -0.79; Ga 2.69 0.63 -1.60; As -1.53 -1.35 -3.23; As -3.44 1.74 -0.92; As 0.48 -3.97 -0.91; Ga 0.48 -2.73 -3.04; As 2.47 -1.27 -3.10"}, "saddle of the hop in the easiest direction": {"energy_over_the_lowest_site_eV": 1.003, "nearest_neighbours_A": "1 As at 2.16", "height_over_the_clean_slab's_outermost_atom_A": 1.54, "most_displaced_atom_of_the_slab": "As, by 0.51 Å", "adatom's_Bader_charge_e": -0.67, "adatom's_Hirshfeld_moment_muB": 0.0, "highest_filled_and_lowest_empty_level_at_the_sampled_k_points_from_the_vacuum_eV": {"r²SCAN+rVV10": [-5.48, -4.24], "HSE06+D3(BJ)": [-5.71, -4.09]}, "adatom's_rough_share_of_the_motion_along_the_path": 0.56, "atoms_around_the_adatom_A": "S 0.00 0.00 0.00; As -0.76 -0.40 -1.98; Ga 1.39 -1.38 -2.13; As 3.30 -0.10 -1.50; Ga -2.94 -1.46 -2.24; Ga -0.77 1.20 -3.81"}}, "clean_surface": {"band_edges_on_a_Γ_centred_2x2_mesh_from_the_vacuum_eV": {"r²SCAN+rVV10": [-5.17, -4.16], "HSE06+D3(BJ)": [-5.33, -4.0]}, "the_same_at_the_k_points_of_the_adatom's_runs,_which_can_miss_the_edges": {"r²SCAN+rVV10": [-5.54, -3.85], "HSE06+D3(BJ)": [-5.7, -3.67]}}, "free_atom": {"moment_muB": {"r²SCAN+rVV10": 2.0, "rev-vdW-DF2": 2.0, "PBEsol": 2.0, "HSE06+D3(BJ)": 2.0}}, "run_times": ["r²SCAN+rVV10 relaxation of a clean slab in our DFT code (60 atoms): 88 s on 16 vCPUs (AMD EPYC).", "search for sites and paths on the learned potential PET-MAD-S v1.6.0 (61 atoms): 338 s on 8 vCPUs (AMD EPYC).", "r²SCAN+rVV10 single points that steer the search in our DFT code, 13 runs (61 atoms): 14 to 26 s each on one H100.", "search for sites and paths on the learned potential PET-MAD-S v1.6.0, corrected to the DFT points so far, 6 runs (61 atoms): 196 to 566 s each on 8 vCPUs (AMD EPYC, Intel Xeon).", "r²SCAN+rVV10 points that settle a minimum, and its search for lower states, in our DFT code (61 atoms): 30 s on one H100.", "r²SCAN+rVV10 points that settle a saddle, and its search for lower states, in our DFT code, 4 runs (61 atoms): 32 to 370 s each on one H100.", "r²SCAN+rVV10 single point of a clean slab, with the search for lower states, in our DFT code (60 atoms): 107 s on 16 vCPUs (AMD EPYC).", "r²SCAN+rVV10 states of a free atom in our DFT code (1 atoms): 236 s on 8 vCPUs (AMD EPYC).", "r²SCAN+rVV10 single point of a clean slab, for its band edges, in our DFT code (60 atoms): 7 s on one H200.", "r²SCAN+rVV10 single points for the adatom's vibrations in our DFT code, 2 runs (61 atoms): 18 to 23 s each on one H100.", "rev-vdW-DF2 relaxation of a clean slab in our DFT code, 2 runs (60 atoms): 38 to 86 s each on 16 vCPUs (AMD EPYC, Intel Xeon).", "rev-vdW-DF2 single point of a clean slab, with the search for lower states, in our DFT code (60 atoms): 60 s on 16 vCPUs (AMD EPYC).", "rev-vdW-DF2 states of a free atom in our DFT code (1 atoms): 130 s on 8 vCPUs (AMD EPYC).", "rev-vdW-DF2 points that settle a minimum, and its search for lower states, in our DFT code (61 atoms): 40 s on one H100.", "rev-vdW-DF2 points that settle a saddle, and its search for lower states, in our DFT code (61 atoms): 67 s on one H100.", "PBEsol relaxation of a clean slab in our DFT code, 2 runs (60 atoms): 19 to 67 s each on 16 vCPUs (AMD EPYC, Intel Xeon).", "PBEsol single point of a clean slab, with the search for lower states, in our DFT code (60 atoms): 86 s on 16 vCPUs (Intel Xeon).", "PBEsol states of a free atom in our DFT code (1 atoms): 37 s on 8 vCPUs (AMD EPYC).", "PBEsol points that settle a minimum, and its search for lower states, in our DFT code (61 atoms): 26 s on one H100.", "PBEsol points that settle a saddle, and its search for lower states, in our DFT code (61 atoms): 28 s on one H100.", "HSE06+D3(BJ) single point of a clean slab, with the search for lower states, in our DFT code (60 atoms): 33 s on one H200.", "HSE06+D3(BJ) states of a free atom in our DFT code (1 atoms): 141 s on 8 vCPUs (AMD EPYC 9755).", "HSE06+D3(BJ) single point of a clean slab, for its band edges, in our DFT code (60 atoms): 12 s on one H200.", "HSE06+D3(BJ) single points, with the search for lower states, in our DFT code (61 atoms): 45 s on one H100."]}